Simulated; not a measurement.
{"series": "Quadrupole couplings: pairs of H in oxygen vacancies in amorphous In–Ga–Zn oxides in which Zn is 1/2 of the cations", "what_changes": "how much of the rest is Ga, in place of In, and the rate of cooling where the members' names differ in it", "about": "These values are gathered from the members' own records, and the series may have further members that aren't given here. A pair of members is compared in the methods that have both. The methods disagree on it if two put it in opposite orders, each by more than any stated margin, and it's otherwise too close to tell if one is within that margin. Signs are counted likewise. A percentage is null where the mean size is within the margin. Agreement between methods doesn't show that they're right.", "quantities": [{"quantity": "the mean over a film of the size of ²H's C_Q at a hydroxyl's H at charge +2, in MHz", "methods_and_checks": ["Plane-wave PAW DFT in VASP 6.6.1, with the potentials In_d, Ga_d_GW, Zn, O and H, at 450 eV, in a periodic amorphous cell of about 72 metal atoms, made self-consistent at the one k-point (¼, ¼, ¼). Each run begins with a rough one in PBEsol, which in a charged cell gives a BRMIX warning, as it starts from neutral atoms. Every run is a single point at a structure that r²SCAN relaxed in our DFT code, in a cell that a learned potential had quenched. A defect's structure is a minimum from a search about one site. It needn't be the lowest there, nor its charge the stable one. The cell has one defect for about 100 O, and a uniform background cancels any charge. Its O are matched to the perfect film's by the least movement, which also names any vacant site, and a distance from the defect is from the nearest of that site and its H. r²SCAN and LAK are meta-GGAs, and HSE06 is a screened hybrid. A quadrupole coupling, as NMR sees it, is C_Q = eQV_zz/h, where V_zz is the largest principal value in size of the electric field gradient at the nucleus, with the atoms at rest and no spin. η is that tensor's asymmetry, from 0 to 1, and near 1 the sign of C_Q means little. Q is 2.85783 for ²H, −25.58 for ¹⁷O, 772 for ¹¹⁵In, 107 for ⁷¹Ga and 122 for ⁶⁷Zn, in mb (Pyykkö, Mol. Phys. 116, 1328, 2018), the last good to 8%. The cores are frozen, so their polarisation is left out. The atoms described are any H, any hydroxyl's O, the nearest metal to any H on metal and, where electrons are trapped, the nearby metal or pair of metals whose spheres gain most s electrons in r²SCAN. Beside an H, those must also match the metals that hold the electrons in our DFT code. If that leaves no O or no metal, the most changed one is added, which is that within 4 Å whose 1s level the defect moves most, up or down. In, Ga and Zn count as bonded to O within 2.65, 2.35 and 2.5 Å, and to H within 2.45, 2.2 and 2.25, and H to O within 1.3. Against PySCF's r²SCAN with all electrons in 11 small molecules, the gradients at In, Ga and Zn were on average 10 to 12% too small with the usual potentials, and 2 to 4% with semicore ones, which free the next s and p shells. With either they were about 4% too small at O, and 3% too large at H. In four cells of amorphous InGaZnO₄, semicore potentials raised In's by 10%, Ga's by 9% and Zn's by 4%. No value here is corrected for that. In five defects' cells with the usual potentials, a cutoff of 600 eV or four k-points moved an element's in r²SCAN by under 1% on average. No larger cell was tried, and no second code has repeated a film. Against seven measured couplings of Zn, Ga and O in crystalline oxides and hydroxides, r²SCAN's median miss was 20%, which misses our bar of 15%, LAK's 20% and HSE06's 18%. r²SCAN's were 20 to 26% too small at three Ga, 43% at the one Zn, and up to 17% too large at three O. With semicore potentials, which we tried afterwards, its median miss was 18%. We found none at In or H, or in a film. Sites with no such form, which can be most of them, give no value. Two sites that lead to one form count once, and a quantity is over those that have it in all its methods. The methods share their atoms, so they can agree on a difference that is only the sample's scatter."], "members": [{"member": "In:Ga:Zn = 1:0:1, cooled at 10 K/ps", "note": "Over 7 values, with a standard error of about 0.015. In 1, the form relaxes to another structure in HSE06. In 1, the form leaves a lasting rearrangement of the film.", "r²SCAN": 0.205, "LAK": 0.203, "HSE06": 0.206}, {"member": "In:Ga:Zn = 5:1:6, cooled at 10 K/ps", "note": "Over 7 values, with a standard error of about 0.024. In 1, the form leaves a lasting rearrangement of the film.", "r²SCAN": 0.2, "LAK": 0.198, "HSE06": 0.201}, {"member": "In:Ga:Zn = 2:1:3, cooled at 10 K/ps", "note": "Over 7 values, with a standard error of about 0.025. In 1, the form leaves a lasting rearrangement of the film.", "r²SCAN": 0.215, "LAK": 0.213, "HSE06": 0.216}, {"member": "In:Ga:Zn = 1:1:2, cooled at 30 K/ps", "note": "Over 8 values, with a standard error of about 0.015. In 1, the form leaves a lasting rearrangement of the film.", "r²SCAN": 0.258, "LAK": 0.258, "HSE06": 0.26}, {"member": "In:Ga:Zn = 0:1:1, cooled at 10 K/ps", "note": "Over 8 values, with a standard error of about 0.006. In 2, the form leaves a lasting rearrangement of the film.", "r²SCAN": 0.269, "LAK": 0.269, "HSE06": 0.27}], "agreement": {"margin": 0.036, "all methods": {"on_each_member's_sign": {"agree": 5, "disagree": 0}, "on_each_pair's_order": {"agree": 6, "disagree": 0, "too_close_to_tell": 4}}, "LAK against r²SCAN": {"on_each_member's_sign": {"agree": 5, "disagree": 0}, "on_each_pair's_order": {"agree": 6, "disagree": 0, "too_close_to_tell": 4}, "mean_difference": -0.0012, "mean_absolute_difference_as_percent_of_the_mean_size": 0.5, "mean_absolute_difference_in_changes_between_members_as_percent_of_their_mean_size": 3.1}, "HSE06 against r²SCAN": {"on_each_member's_sign": {"agree": 5, "disagree": 0}, "on_each_pair's_order": {"agree": 6, "disagree": 0, "too_close_to_tell": 4}, "mean_difference": 0.0012, "mean_absolute_difference_as_percent_of_the_mean_size": 0.5, "mean_absolute_difference_in_changes_between_members_as_percent_of_their_mean_size": 1.0}}}, {"quantity": "the mean over a film of the size of ²H's C_Q at an H on metal at charge +2, in MHz", "methods_and_checks": ["Plane-wave PAW DFT in VASP 6.6.1, with the potentials In_d, Ga_d_GW, Zn, O and H, at 450 eV, in a periodic amorphous cell of about 72 metal atoms, made self-consistent at the one k-point (¼, ¼, ¼). Each run begins with a rough one in PBEsol, which in a charged cell gives a BRMIX warning, as it starts from neutral atoms. Every run is a single point at a structure that r²SCAN relaxed in our DFT code, in a cell that a learned potential had quenched. A defect's structure is a minimum from a search about one site. It needn't be the lowest there, nor its charge the stable one. The cell has one defect for about 100 O, and a uniform background cancels any charge. Its O are matched to the perfect film's by the least movement, which also names any vacant site, and a distance from the defect is from the nearest of that site and its H. r²SCAN and LAK are meta-GGAs, and HSE06 is a screened hybrid. A quadrupole coupling, as NMR sees it, is C_Q = eQV_zz/h, where V_zz is the largest principal value in size of the electric field gradient at the nucleus, with the atoms at rest and no spin. η is that tensor's asymmetry, from 0 to 1, and near 1 the sign of C_Q means little. Q is 2.85783 for ²H, −25.58 for ¹⁷O, 772 for ¹¹⁵In, 107 for ⁷¹Ga and 122 for ⁶⁷Zn, in mb (Pyykkö, Mol. Phys. 116, 1328, 2018), the last good to 8%. The cores are frozen, so their polarisation is left out. The atoms described are any H, any hydroxyl's O, the nearest metal to any H on metal and, where electrons are trapped, the nearby metal or pair of metals whose spheres gain most s electrons in r²SCAN. Beside an H, those must also match the metals that hold the electrons in our DFT code. If that leaves no O or no metal, the most changed one is added, which is that within 4 Å whose 1s level the defect moves most, up or down. In, Ga and Zn count as bonded to O within 2.65, 2.35 and 2.5 Å, and to H within 2.45, 2.2 and 2.25, and H to O within 1.3. Against PySCF's r²SCAN with all electrons in 11 small molecules, the gradients at In, Ga and Zn were on average 10 to 12% too small with the usual potentials, and 2 to 4% with semicore ones, which free the next s and p shells. With either they were about 4% too small at O, and 3% too large at H. In four cells of amorphous InGaZnO₄, semicore potentials raised In's by 10%, Ga's by 9% and Zn's by 4%. No value here is corrected for that. In five defects' cells with the usual potentials, a cutoff of 600 eV or four k-points moved an element's in r²SCAN by under 1% on average. No larger cell was tried, and no second code has repeated a film. Against seven measured couplings of Zn, Ga and O in crystalline oxides and hydroxides, r²SCAN's median miss was 20%, which misses our bar of 15%, LAK's 20% and HSE06's 18%. r²SCAN's were 20 to 26% too small at three Ga, 43% at the one Zn, and up to 17% too large at three O. With semicore potentials, which we tried afterwards, its median miss was 18%. We found none at In or H, or in a film. Sites with no such form, which can be most of them, give no value. Two sites that lead to one form count once, and a quantity is over those that have it in all its methods. The methods share their atoms, so they can agree on a difference that is only the sample's scatter."], "members": [{"member": "In:Ga:Zn = 1:0:1, cooled at 10 K/ps", "note": "Over 7 values, with a standard error of about 0.003. In 1, the form relaxes to another structure in HSE06. In 1, the form leaves a lasting rearrangement of the film.", "r²SCAN": 0.045, "LAK": 0.047, "HSE06": 0.047}, {"member": "In:Ga:Zn = 5:1:6, cooled at 10 K/ps", "note": "Over 7 values, with a standard error of about 0.006. In 1, the form leaves a lasting rearrangement of the film.", "r²SCAN": 0.062, "LAK": 0.064, "HSE06": 0.064}, {"member": "In:Ga:Zn = 2:1:3, cooled at 10 K/ps", "note": "Over 7 values, with a standard error of about 0.005. In 1, the form leaves a lasting rearrangement of the film.", "r²SCAN": 0.053, "LAK": 0.055, "HSE06": 0.054}, {"member": "In:Ga:Zn = 1:1:2, cooled at 30 K/ps", "note": "Over 8 values, with a standard error of about 0.004. In 1, the form leaves a lasting rearrangement of the film.", "r²SCAN": 0.047, "LAK": 0.049, "HSE06": 0.049}, {"member": "In:Ga:Zn = 0:1:1, cooled at 10 K/ps", "note": "Over 8 values, with a standard error of about 0.006. In 2, the form leaves a lasting rearrangement of the film.", "r²SCAN": 0.074, "LAK": 0.077, "HSE06": 0.077}], "agreement": {"margin": 0.008, "all methods": {"on_each_member's_sign": {"agree": 5, "disagree": 0}, "on_each_pair's_order": {"agree": 7, "disagree": 0, "too_close_to_tell": 3}}, "LAK against r²SCAN": {"on_each_member's_sign": {"agree": 5, "disagree": 0}, "on_each_pair's_order": {"agree": 7, "disagree": 0, "too_close_to_tell": 3}, "mean_difference": 0.0022, "mean_absolute_difference_as_percent_of_the_mean_size": 3.9, "mean_absolute_difference_in_changes_between_members_as_percent_of_their_mean_size": 2.7}, "HSE06 against r²SCAN": {"on_each_member's_sign": {"agree": 5, "disagree": 0}, "on_each_pair's_order": {"agree": 7, "disagree": 0, "too_close_to_tell": 3}, "mean_difference": 0.002, "mean_absolute_difference_as_percent_of_the_mean_size": 3.6, "mean_absolute_difference_in_changes_between_members_as_percent_of_their_mean_size": 5.5}}}, {"quantity": "the mean over a film of the size of ²H's C_Q at an H on metal at charge 0, in MHz", "methods_and_checks": ["Plane-wave PAW DFT in VASP 6.6.1, with the potentials In_d, Ga_d_GW, Zn, O and H, at 450 eV, in a periodic amorphous cell of about 72 metal atoms, made self-consistent at the one k-point (¼, ¼, ¼). Each run begins with a rough one in PBEsol, which in a charged cell gives a BRMIX warning, as it starts from neutral atoms. Every run is a single point at a structure that r²SCAN relaxed in our DFT code, in a cell that a learned potential had quenched. A defect's structure is a minimum from a search about one site. It needn't be the lowest there, nor its charge the stable one. The cell has one defect for about 100 O, and a uniform background cancels any charge. Its O are matched to the perfect film's by the least movement, which also names any vacant site, and a distance from the defect is from the nearest of that site and its H. r²SCAN and LAK are meta-GGAs, and HSE06 is a screened hybrid. A quadrupole coupling, as NMR sees it, is C_Q = eQV_zz/h, where V_zz is the largest principal value in size of the electric field gradient at the nucleus, with the atoms at rest and no spin. η is that tensor's asymmetry, from 0 to 1, and near 1 the sign of C_Q means little. Q is 2.85783 for ²H, −25.58 for ¹⁷O, 772 for ¹¹⁵In, 107 for ⁷¹Ga and 122 for ⁶⁷Zn, in mb (Pyykkö, Mol. Phys. 116, 1328, 2018), the last good to 8%. The cores are frozen, so their polarisation is left out. The atoms described are any H, any hydroxyl's O, the nearest metal to any H on metal and, where electrons are trapped, the nearby metal or pair of metals whose spheres gain most s electrons in r²SCAN. Beside an H, those must also match the metals that hold the electrons in our DFT code. If that leaves no O or no metal, the most changed one is added, which is that within 4 Å whose 1s level the defect moves most, up or down. In, Ga and Zn count as bonded to O within 2.65, 2.35 and 2.5 Å, and to H within 2.45, 2.2 and 2.25, and H to O within 1.3. Against PySCF's r²SCAN with all electrons in 11 small molecules, the gradients at In, Ga and Zn were on average 10 to 12% too small with the usual potentials, and 2 to 4% with semicore ones, which free the next s and p shells. With either they were about 4% too small at O, and 3% too large at H. In four cells of amorphous InGaZnO₄, semicore potentials raised In's by 10%, Ga's by 9% and Zn's by 4%. No value here is corrected for that. In five defects' cells with the usual potentials, a cutoff of 600 eV or four k-points moved an element's in r²SCAN by under 1% on average. No larger cell was tried, and no second code has repeated a film. Against seven measured couplings of Zn, Ga and O in crystalline oxides and hydroxides, r²SCAN's median miss was 20%, which misses our bar of 15%, LAK's 20% and HSE06's 18%. r²SCAN's were 20 to 26% too small at three Ga, 43% at the one Zn, and up to 17% too large at three O. With semicore potentials, which we tried afterwards, its median miss was 18%. We found none at In or H, or in a film. Sites with no such form, which can be most of them, give no value. Two sites that lead to one form count once, and a quantity is over those that have it in all its methods. The methods share their atoms, so they can agree on a difference that is only the sample's scatter."], "members": [{"member": "In:Ga:Zn = 1:0:1, cooled at 10 K/ps", "note": "Over 14 values, with a standard error of about 0.004. In 6, the form leaves a lasting rearrangement of the film. In 2, the form relaxes to another structure in HSE06.", "r²SCAN": 0.057, "LAK": 0.059, "HSE06": 0.059}, {"member": "In:Ga:Zn = 5:1:6, cooled at 10 K/ps", "note": "Over 12 values, with a standard error of about 0.005. In 6, the form leaves a lasting rearrangement of the film.", "r²SCAN": 0.058, "LAK": 0.06, "HSE06": 0.06}, {"member": "In:Ga:Zn = 2:1:3, cooled at 10 K/ps", "note": "Over 14 values, with a standard error of about 0.004.", "r²SCAN": 0.059, "LAK": 0.061, "HSE06": 0.06}, {"member": "In:Ga:Zn = 1:1:2, cooled at 30 K/ps", "note": "Over 16 values, with a standard error of about 0.003. In 4, the form leaves a lasting rearrangement of the film.", "r²SCAN": 0.065, "LAK": 0.067, "HSE06": 0.066}, {"member": "In:Ga:Zn = 0:1:1, cooled at 10 K/ps", "note": "Over 16 values, with a standard error of about 0.005. In 6, the form leaves a lasting rearrangement of the film.", "r²SCAN": 0.071, "LAK": 0.074, "HSE06": 0.073}], "agreement": {"margin": 0.007, "all methods": {"on_each_member's_sign": {"agree": 5, "disagree": 0}, "on_each_pair's_order": {"agree": 3, "disagree": 0, "too_close_to_tell": 7}}, "LAK against r²SCAN": {"on_each_member's_sign": {"agree": 5, "disagree": 0}, "on_each_pair's_order": {"agree": 4, "disagree": 0, "too_close_to_tell": 6}, "mean_difference": 0.0022, "mean_absolute_difference_as_percent_of_the_mean_size": 3.5, "mean_absolute_difference_in_changes_between_members_as_percent_of_their_mean_size": null}, "HSE06 against r²SCAN": {"on_each_member's_sign": {"agree": 5, "disagree": 0}, "on_each_pair's_order": {"agree": 3, "disagree": 0, "too_close_to_tell": 7}, "mean_difference": 0.0016, "mean_absolute_difference_as_percent_of_the_mean_size": 2.6, "mean_absolute_difference_in_changes_between_members_as_percent_of_their_mean_size": null}}}, {"quantity": "the mean over a film of the size of ¹¹⁵In's C_Q at the nearest metal to an H on metal at charge +2, in MHz", "methods_and_checks": ["Plane-wave PAW DFT in VASP 6.6.1, with the potentials In_d, Ga_d_GW, Zn, O and H, at 450 eV, in a periodic amorphous cell of about 72 metal atoms, made self-consistent at the one k-point (¼, ¼, ¼). Each run begins with a rough one in PBEsol, which in a charged cell gives a BRMIX warning, as it starts from neutral atoms. Every run is a single point at a structure that r²SCAN relaxed in our DFT code, in a cell that a learned potential had quenched. A defect's structure is a minimum from a search about one site. It needn't be the lowest there, nor its charge the stable one. The cell has one defect for about 100 O, and a uniform background cancels any charge. Its O are matched to the perfect film's by the least movement, which also names any vacant site, and a distance from the defect is from the nearest of that site and its H. r²SCAN and LAK are meta-GGAs, and HSE06 is a screened hybrid. A quadrupole coupling, as NMR sees it, is C_Q = eQV_zz/h, where V_zz is the largest principal value in size of the electric field gradient at the nucleus, with the atoms at rest and no spin. η is that tensor's asymmetry, from 0 to 1, and near 1 the sign of C_Q means little. Q is 2.85783 for ²H, −25.58 for ¹⁷O, 772 for ¹¹⁵In, 107 for ⁷¹Ga and 122 for ⁶⁷Zn, in mb (Pyykkö, Mol. Phys. 116, 1328, 2018), the last good to 8%. The cores are frozen, so their polarisation is left out. The atoms described are any H, any hydroxyl's O, the nearest metal to any H on metal and, where electrons are trapped, the nearby metal or pair of metals whose spheres gain most s electrons in r²SCAN. Beside an H, those must also match the metals that hold the electrons in our DFT code. If that leaves no O or no metal, the most changed one is added, which is that within 4 Å whose 1s level the defect moves most, up or down. In, Ga and Zn count as bonded to O within 2.65, 2.35 and 2.5 Å, and to H within 2.45, 2.2 and 2.25, and H to O within 1.3. Against PySCF's r²SCAN with all electrons in 11 small molecules, the gradients at In, Ga and Zn were on average 10 to 12% too small with the usual potentials, and 2 to 4% with semicore ones, which free the next s and p shells. With either they were about 4% too small at O, and 3% too large at H. In four cells of amorphous InGaZnO₄, semicore potentials raised In's by 10%, Ga's by 9% and Zn's by 4%. No value here is corrected for that. In five defects' cells with the usual potentials, a cutoff of 600 eV or four k-points moved an element's in r²SCAN by under 1% on average. No larger cell was tried, and no second code has repeated a film. Against seven measured couplings of Zn, Ga and O in crystalline oxides and hydroxides, r²SCAN's median miss was 20%, which misses our bar of 15%, LAK's 20% and HSE06's 18%. r²SCAN's were 20 to 26% too small at three Ga, 43% at the one Zn, and up to 17% too large at three O. With semicore potentials, which we tried afterwards, its median miss was 18%. We found none at In or H, or in a film. Sites with no such form, which can be most of them, give no value. Two sites that lead to one form count once, and a quantity is over those that have it in all its methods. The methods share their atoms, so they can agree on a difference that is only the sample's scatter."], "members": [{"member": "In:Ga:Zn = 1:0:1, cooled at 10 K/ps", "note": "Over 4 values, with a standard error of about 23. In 1, the form leaves a lasting rearrangement of the film.", "r²SCAN": 155.0, "LAK": 155.0, "HSE06": 163.0}, {"member": "In:Ga:Zn = 2:1:3, cooled at 10 K/ps", "note": "Over 4 values, with a standard error of about 54. In 1, the form leaves a lasting rearrangement of the film.", "r²SCAN": 299.0, "LAK": 297.0, "HSE06": 313.0}], "agreement": {"margin": 76.0, "all methods": {"on_each_member's_sign": {"agree": 2, "disagree": 0}, "on_each_pair's_order": {"agree": 1, "disagree": 0}}, "LAK against r²SCAN": {"on_each_member's_sign": {"agree": 2, "disagree": 0}, "on_each_pair's_order": {"agree": 1, "disagree": 0}, "mean_difference": -1.0, "mean_absolute_difference_as_percent_of_the_mean_size": 0.4, "mean_absolute_difference_in_changes_between_members_as_percent_of_their_mean_size": 1.4}, "HSE06 against r²SCAN": {"on_each_member's_sign": {"agree": 2, "disagree": 0}, "on_each_pair's_order": {"agree": 1, "disagree": 0}, "mean_difference": 11.0, "mean_absolute_difference_as_percent_of_the_mean_size": 4.8, "mean_absolute_difference_in_changes_between_members_as_percent_of_their_mean_size": 4.2}}}, {"quantity": "the mean over a film of the size of ¹¹⁵In's C_Q at the nearest metal to an H on metal at charge 0, in MHz", "methods_and_checks": ["Plane-wave PAW DFT in VASP 6.6.1, with the potentials In_d, Ga_d_GW, Zn, O and H, at 450 eV, in a periodic amorphous cell of about 72 metal atoms, made self-consistent at the one k-point (¼, ¼, ¼). Each run begins with a rough one in PBEsol, which in a charged cell gives a BRMIX warning, as it starts from neutral atoms. Every run is a single point at a structure that r²SCAN relaxed in our DFT code, in a cell that a learned potential had quenched. A defect's structure is a minimum from a search about one site. It needn't be the lowest there, nor its charge the stable one. The cell has one defect for about 100 O, and a uniform background cancels any charge. Its O are matched to the perfect film's by the least movement, which also names any vacant site, and a distance from the defect is from the nearest of that site and its H. r²SCAN and LAK are meta-GGAs, and HSE06 is a screened hybrid. A quadrupole coupling, as NMR sees it, is C_Q = eQV_zz/h, where V_zz is the largest principal value in size of the electric field gradient at the nucleus, with the atoms at rest and no spin. η is that tensor's asymmetry, from 0 to 1, and near 1 the sign of C_Q means little. Q is 2.85783 for ²H, −25.58 for ¹⁷O, 772 for ¹¹⁵In, 107 for ⁷¹Ga and 122 for ⁶⁷Zn, in mb (Pyykkö, Mol. Phys. 116, 1328, 2018), the last good to 8%. The cores are frozen, so their polarisation is left out. The atoms described are any H, any hydroxyl's O, the nearest metal to any H on metal and, where electrons are trapped, the nearby metal or pair of metals whose spheres gain most s electrons in r²SCAN. Beside an H, those must also match the metals that hold the electrons in our DFT code. If that leaves no O or no metal, the most changed one is added, which is that within 4 Å whose 1s level the defect moves most, up or down. In, Ga and Zn count as bonded to O within 2.65, 2.35 and 2.5 Å, and to H within 2.45, 2.2 and 2.25, and H to O within 1.3. Against PySCF's r²SCAN with all electrons in 11 small molecules, the gradients at In, Ga and Zn were on average 10 to 12% too small with the usual potentials, and 2 to 4% with semicore ones, which free the next s and p shells. With either they were about 4% too small at O, and 3% too large at H. In four cells of amorphous InGaZnO₄, semicore potentials raised In's by 10%, Ga's by 9% and Zn's by 4%. No value here is corrected for that. In five defects' cells with the usual potentials, a cutoff of 600 eV or four k-points moved an element's in r²SCAN by under 1% on average. No larger cell was tried, and no second code has repeated a film. Against seven measured couplings of Zn, Ga and O in crystalline oxides and hydroxides, r²SCAN's median miss was 20%, which misses our bar of 15%, LAK's 20% and HSE06's 18%. r²SCAN's were 20 to 26% too small at three Ga, 43% at the one Zn, and up to 17% too large at three O. With semicore potentials, which we tried afterwards, its median miss was 18%. We found none at In or H, or in a film. Sites with no such form, which can be most of them, give no value. Two sites that lead to one form count once, and a quantity is over those that have it in all its methods. The methods share their atoms, so they can agree on a difference that is only the sample's scatter."], "members": [{"member": "In:Ga:Zn = 1:0:1, cooled at 10 K/ps", "note": "Over 8 values, with a standard error of about 32. In 4, the form leaves a lasting rearrangement of the film. In 1, the form relaxes to another structure in HSE06.", "r²SCAN": 249.0, "LAK": 248.0, "HSE06": 261.0}, {"member": "In:Ga:Zn = 5:1:6, cooled at 10 K/ps", "note": "Over 4 values, with a standard error of about 44. In 3, the form leaves a lasting rearrangement of the film.", "r²SCAN": 208.0, "LAK": 206.0, "HSE06": 218.0}, {"member": "In:Ga:Zn = 2:1:3, cooled at 10 K/ps", "note": "Over 7 values, with a standard error of about 44.", "r²SCAN": 235.0, "LAK": 235.0, "HSE06": 245.0}, {"member": "In:Ga:Zn = 1:1:2, cooled at 30 K/ps", "note": "Over 7 values, with a standard error of about 43. In 2, the form leaves a lasting rearrangement of the film.", "r²SCAN": 336.0, "LAK": 333.0, "HSE06": 352.0}], "agreement": {"margin": 62.0, "all methods": {"on_each_member's_sign": {"agree": 4, "disagree": 0}, "on_each_pair's_order": {"agree": 3, "disagree": 0, "too_close_to_tell": 3}}, "LAK against r²SCAN": {"on_each_member's_sign": {"agree": 4, "disagree": 0}, "on_each_pair's_order": {"agree": 3, "disagree": 0, "too_close_to_tell": 3}, "mean_difference": -1.5, "mean_absolute_difference_as_percent_of_the_mean_size": 0.6, "mean_absolute_difference_in_changes_between_members_as_percent_of_their_mean_size": 2.5}, "HSE06 against r²SCAN": {"on_each_member's_sign": {"agree": 4, "disagree": 0}, "on_each_pair's_order": {"agree": 3, "disagree": 0, "too_close_to_tell": 3}, "mean_difference": 12.0, "mean_absolute_difference_as_percent_of_the_mean_size": 4.7, "mean_absolute_difference_in_changes_between_members_as_percent_of_their_mean_size": 5.0}}}, {"quantity": "the mean over a film of the size of ¹⁷O's C_Q at a hydroxyl's O at charge +2, in MHz", "methods_and_checks": ["Plane-wave PAW DFT in VASP 6.6.1, with the potentials In_d, Ga_d_GW, Zn, O and H, at 450 eV, in a periodic amorphous cell of about 72 metal atoms, made self-consistent at the one k-point (¼, ¼, ¼). Each run begins with a rough one in PBEsol, which in a charged cell gives a BRMIX warning, as it starts from neutral atoms. Every run is a single point at a structure that r²SCAN relaxed in our DFT code, in a cell that a learned potential had quenched. A defect's structure is a minimum from a search about one site. It needn't be the lowest there, nor its charge the stable one. The cell has one defect for about 100 O, and a uniform background cancels any charge. Its O are matched to the perfect film's by the least movement, which also names any vacant site, and a distance from the defect is from the nearest of that site and its H. r²SCAN and LAK are meta-GGAs, and HSE06 is a screened hybrid. A quadrupole coupling, as NMR sees it, is C_Q = eQV_zz/h, where V_zz is the largest principal value in size of the electric field gradient at the nucleus, with the atoms at rest and no spin. η is that tensor's asymmetry, from 0 to 1, and near 1 the sign of C_Q means little. Q is 2.85783 for ²H, −25.58 for ¹⁷O, 772 for ¹¹⁵In, 107 for ⁷¹Ga and 122 for ⁶⁷Zn, in mb (Pyykkö, Mol. Phys. 116, 1328, 2018), the last good to 8%. The cores are frozen, so their polarisation is left out. The atoms described are any H, any hydroxyl's O, the nearest metal to any H on metal and, where electrons are trapped, the nearby metal or pair of metals whose spheres gain most s electrons in r²SCAN. Beside an H, those must also match the metals that hold the electrons in our DFT code. If that leaves no O or no metal, the most changed one is added, which is that within 4 Å whose 1s level the defect moves most, up or down. In, Ga and Zn count as bonded to O within 2.65, 2.35 and 2.5 Å, and to H within 2.45, 2.2 and 2.25, and H to O within 1.3. Against PySCF's r²SCAN with all electrons in 11 small molecules, the gradients at In, Ga and Zn were on average 10 to 12% too small with the usual potentials, and 2 to 4% with semicore ones, which free the next s and p shells. With either they were about 4% too small at O, and 3% too large at H. In four cells of amorphous InGaZnO₄, semicore potentials raised In's by 10%, Ga's by 9% and Zn's by 4%. No value here is corrected for that. In five defects' cells with the usual potentials, a cutoff of 600 eV or four k-points moved an element's in r²SCAN by under 1% on average. No larger cell was tried, and no second code has repeated a film. Against seven measured couplings of Zn, Ga and O in crystalline oxides and hydroxides, r²SCAN's median miss was 20%, which misses our bar of 15%, LAK's 20% and HSE06's 18%. r²SCAN's were 20 to 26% too small at three Ga, 43% at the one Zn, and up to 17% too large at three O. With semicore potentials, which we tried afterwards, its median miss was 18%. We found none at In or H, or in a film. Sites with no such form, which can be most of them, give no value. Two sites that lead to one form count once, and a quantity is over those that have it in all its methods. The methods share their atoms, so they can agree on a difference that is only the sample's scatter."], "members": [{"member": "In:Ga:Zn = 1:0:1, cooled at 10 K/ps", "note": "Over 7 values, with a standard error of about 0.31. In 1, the form relaxes to another structure in HSE06. In 1, the form leaves a lasting rearrangement of the film.", "r²SCAN": 4.56, "LAK": 4.78, "HSE06": 4.61}, {"member": "In:Ga:Zn = 5:1:6, cooled at 10 K/ps", "note": "Over 7 values, with a standard error of about 0.52. In 1, the form leaves a lasting rearrangement of the film.", "r²SCAN": 4.43, "LAK": 4.73, "HSE06": 4.44}, {"member": "In:Ga:Zn = 2:1:3, cooled at 10 K/ps", "note": "Over 7 values, with a standard error of about 0.54. In 1, the form leaves a lasting rearrangement of the film.", "r²SCAN": 4.94, "LAK": 5.19, "HSE06": 4.99}, {"member": "In:Ga:Zn = 1:1:2, cooled at 30 K/ps", "note": "Over 8 values, with a standard error of about 0.37. In 1, the form leaves a lasting rearrangement of the film.", "r²SCAN": 5.53, "LAK": 5.74, "HSE06": 5.59}, {"member": "In:Ga:Zn = 0:1:1, cooled at 10 K/ps", "note": "Over 8 values, with a standard error of about 0.34. In 2, the form leaves a lasting rearrangement of the film.", "r²SCAN": 6.42, "LAK": 6.42, "HSE06": 6.54}], "agreement": {"margin": 0.77, "all methods": {"on_each_member's_sign": {"agree": 5, "disagree": 0}, "on_each_pair's_order": {"agree": 5, "disagree": 0, "too_close_to_tell": 5}}, "LAK against r²SCAN": {"on_each_member's_sign": {"agree": 5, "disagree": 0}, "on_each_pair's_order": {"agree": 5, "disagree": 0, "too_close_to_tell": 5}, "mean_difference": 0.196, "mean_absolute_difference_as_percent_of_the_mean_size": 3.8, "mean_absolute_difference_in_changes_between_members_as_percent_of_their_mean_size": 12.9}, "HSE06 against r²SCAN": {"on_each_member's_sign": {"agree": 5, "disagree": 0}, "on_each_pair's_order": {"agree": 6, "disagree": 0, "too_close_to_tell": 4}, "mean_difference": 0.058, "mean_absolute_difference_as_percent_of_the_mean_size": 1.1, "mean_absolute_difference_in_changes_between_members_as_percent_of_their_mean_size": 4.6}}}, {"quantity": "the mean over a film of the size of ¹⁷O's C_Q at the most changed O within 4 Å at charge 0, in MHz", "methods_and_checks": ["Plane-wave PAW DFT in VASP 6.6.1, with the potentials In_d, Ga_d_GW, Zn, O and H, at 450 eV, in a periodic amorphous cell of about 72 metal atoms, made self-consistent at the one k-point (¼, ¼, ¼). Each run begins with a rough one in PBEsol, which in a charged cell gives a BRMIX warning, as it starts from neutral atoms. Every run is a single point at a structure that r²SCAN relaxed in our DFT code, in a cell that a learned potential had quenched. A defect's structure is a minimum from a search about one site. It needn't be the lowest there, nor its charge the stable one. The cell has one defect for about 100 O, and a uniform background cancels any charge. Its O are matched to the perfect film's by the least movement, which also names any vacant site, and a distance from the defect is from the nearest of that site and its H. r²SCAN and LAK are meta-GGAs, and HSE06 is a screened hybrid. A quadrupole coupling, as NMR sees it, is C_Q = eQV_zz/h, where V_zz is the largest principal value in size of the electric field gradient at the nucleus, with the atoms at rest and no spin. η is that tensor's asymmetry, from 0 to 1, and near 1 the sign of C_Q means little. Q is 2.85783 for ²H, −25.58 for ¹⁷O, 772 for ¹¹⁵In, 107 for ⁷¹Ga and 122 for ⁶⁷Zn, in mb (Pyykkö, Mol. Phys. 116, 1328, 2018), the last good to 8%. The cores are frozen, so their polarisation is left out. The atoms described are any H, any hydroxyl's O, the nearest metal to any H on metal and, where electrons are trapped, the nearby metal or pair of metals whose spheres gain most s electrons in r²SCAN. Beside an H, those must also match the metals that hold the electrons in our DFT code. If that leaves no O or no metal, the most changed one is added, which is that within 4 Å whose 1s level the defect moves most, up or down. In, Ga and Zn count as bonded to O within 2.65, 2.35 and 2.5 Å, and to H within 2.45, 2.2 and 2.25, and H to O within 1.3. Against PySCF's r²SCAN with all electrons in 11 small molecules, the gradients at In, Ga and Zn were on average 10 to 12% too small with the usual potentials, and 2 to 4% with semicore ones, which free the next s and p shells. With either they were about 4% too small at O, and 3% too large at H. In four cells of amorphous InGaZnO₄, semicore potentials raised In's by 10%, Ga's by 9% and Zn's by 4%. No value here is corrected for that. In five defects' cells with the usual potentials, a cutoff of 600 eV or four k-points moved an element's in r²SCAN by under 1% on average. No larger cell was tried, and no second code has repeated a film. Against seven measured couplings of Zn, Ga and O in crystalline oxides and hydroxides, r²SCAN's median miss was 20%, which misses our bar of 15%, LAK's 20% and HSE06's 18%. r²SCAN's were 20 to 26% too small at three Ga, 43% at the one Zn, and up to 17% too large at three O. With semicore potentials, which we tried afterwards, its median miss was 18%. We found none at In or H, or in a film. Sites with no such form, which can be most of them, give no value. Two sites that lead to one form count once, and a quantity is over those that have it in all its methods. The methods share their atoms, so they can agree on a difference that is only the sample's scatter."], "members": [{"member": "In:Ga:Zn = 1:0:1, cooled at 10 K/ps", "note": "Over 7 values, with a standard error of about 0.51. In 3, the form leaves a lasting rearrangement of the film. In 1, the form relaxes to another structure in HSE06.", "r²SCAN": 2.64, "LAK": 2.46, "HSE06": 2.78}, {"member": "In:Ga:Zn = 5:1:6, cooled at 10 K/ps", "note": "Over 6 values, with a standard error of about 0.23. In 3, the form leaves a lasting rearrangement of the film.", "r²SCAN": 2.31, "LAK": 2.2, "HSE06": 2.4}, {"member": "In:Ga:Zn = 2:1:3, cooled at 10 K/ps", "note": "Over 7 values, with a standard error of about 0.38.", "r²SCAN": 3.04, "LAK": 2.88, "HSE06": 3.18}, {"member": "In:Ga:Zn = 1:1:2, cooled at 30 K/ps", "note": "Over 8 values, with a standard error of about 0.50. In 2, the form leaves a lasting rearrangement of the film.", "r²SCAN": 2.67, "LAK": 2.51, "HSE06": 2.77}, {"member": "In:Ga:Zn = 0:1:1, cooled at 10 K/ps", "note": "Over 8 values, with a standard error of about 0.37. In 3, the form leaves a lasting rearrangement of the film.", "r²SCAN": 4.79, "LAK": 4.48, "HSE06": 4.95}], "agreement": {"margin": 0.71, "all methods": {"on_each_member's_sign": {"agree": 5, "disagree": 0}, "on_each_pair's_order": {"agree": 4, "disagree": 0, "too_close_to_tell": 6}}, "LAK against r²SCAN": {"on_each_member's_sign": {"agree": 5, "disagree": 0}, "on_each_pair's_order": {"agree": 4, "disagree": 0, "too_close_to_tell": 6}, "mean_difference": -0.184, "mean_absolute_difference_as_percent_of_the_mean_size": 6.0, "mean_absolute_difference_in_changes_between_members_as_percent_of_their_mean_size": 7.8}, "HSE06 against r²SCAN": {"on_each_member's_sign": {"agree": 5, "disagree": 0}, "on_each_pair's_order": {"agree": 5, "disagree": 0, "too_close_to_tell": 5}, "mean_difference": 0.126, "mean_absolute_difference_as_percent_of_the_mean_size": 4.1, "mean_absolute_difference_in_changes_between_members_as_percent_of_their_mean_size": 3.4}}}, {"quantity": "the mean over a film of the size of ⁶⁷Zn's C_Q at the nearest metal to an H on metal at charge 0, in MHz", "methods_and_checks": ["Plane-wave PAW DFT in VASP 6.6.1, with the potentials In_d, Ga_d_GW, Zn, O and H, at 450 eV, in a periodic amorphous cell of about 72 metal atoms, made self-consistent at the one k-point (¼, ¼, ¼). Each run begins with a rough one in PBEsol, which in a charged cell gives a BRMIX warning, as it starts from neutral atoms. Every run is a single point at a structure that r²SCAN relaxed in our DFT code, in a cell that a learned potential had quenched. A defect's structure is a minimum from a search about one site. It needn't be the lowest there, nor its charge the stable one. The cell has one defect for about 100 O, and a uniform background cancels any charge. Its O are matched to the perfect film's by the least movement, which also names any vacant site, and a distance from the defect is from the nearest of that site and its H. r²SCAN and LAK are meta-GGAs, and HSE06 is a screened hybrid. A quadrupole coupling, as NMR sees it, is C_Q = eQV_zz/h, where V_zz is the largest principal value in size of the electric field gradient at the nucleus, with the atoms at rest and no spin. η is that tensor's asymmetry, from 0 to 1, and near 1 the sign of C_Q means little. Q is 2.85783 for ²H, −25.58 for ¹⁷O, 772 for ¹¹⁵In, 107 for ⁷¹Ga and 122 for ⁶⁷Zn, in mb (Pyykkö, Mol. Phys. 116, 1328, 2018), the last good to 8%. The cores are frozen, so their polarisation is left out. The atoms described are any H, any hydroxyl's O, the nearest metal to any H on metal and, where electrons are trapped, the nearby metal or pair of metals whose spheres gain most s electrons in r²SCAN. Beside an H, those must also match the metals that hold the electrons in our DFT code. If that leaves no O or no metal, the most changed one is added, which is that within 4 Å whose 1s level the defect moves most, up or down. In, Ga and Zn count as bonded to O within 2.65, 2.35 and 2.5 Å, and to H within 2.45, 2.2 and 2.25, and H to O within 1.3. Against PySCF's r²SCAN with all electrons in 11 small molecules, the gradients at In, Ga and Zn were on average 10 to 12% too small with the usual potentials, and 2 to 4% with semicore ones, which free the next s and p shells. With either they were about 4% too small at O, and 3% too large at H. In four cells of amorphous InGaZnO₄, semicore potentials raised In's by 10%, Ga's by 9% and Zn's by 4%. No value here is corrected for that. In five defects' cells with the usual potentials, a cutoff of 600 eV or four k-points moved an element's in r²SCAN by under 1% on average. No larger cell was tried, and no second code has repeated a film. Against seven measured couplings of Zn, Ga and O in crystalline oxides and hydroxides, r²SCAN's median miss was 20%, which misses our bar of 15%, LAK's 20% and HSE06's 18%. r²SCAN's were 20 to 26% too small at three Ga, 43% at the one Zn, and up to 17% too large at three O. With semicore potentials, which we tried afterwards, its median miss was 18%. We found none at In or H, or in a film. Sites with no such form, which can be most of them, give no value. Two sites that lead to one form count once, and a quantity is over those that have it in all its methods. The methods share their atoms, so they can agree on a difference that is only the sample's scatter."], "members": [{"member": "In:Ga:Zn = 1:0:1, cooled at 10 K/ps", "note": "Over 5 values, with a standard error of about 3.8. In 2, the form leaves a lasting rearrangement of the film. In 1, the form relaxes to another structure in HSE06.", "r²SCAN": 21.0, "LAK": 21.5, "HSE06": 21.7}, {"member": "In:Ga:Zn = 5:1:6, cooled at 10 K/ps", "note": "Over 6 values, with a standard error of about 3.9. In 2, the form leaves a lasting rearrangement of the film.", "r²SCAN": 18.2, "LAK": 18.6, "HSE06": 18.7}, {"member": "In:Ga:Zn = 2:1:3, cooled at 10 K/ps", "note": "Over 6 values, with a standard error of about 6.5.", "r²SCAN": 28.0, "LAK": 28.4, "HSE06": 29.1}, {"member": "In:Ga:Zn = 1:1:2, cooled at 30 K/ps", "note": "Over 7 values, with a standard error of about 2.8. In 1, the form leaves a lasting rearrangement of the film.", "r²SCAN": 19.6, "LAK": 19.9, "HSE06": 20.0}, {"member": "In:Ga:Zn = 0:1:1, cooled at 10 K/ps", "note": "Over 7 values, with a standard error of about 2.3. In 2, the form leaves a lasting rearrangement of the film.", "r²SCAN": 19.5, "LAK": 19.8, "HSE06": 20.1}], "agreement": {"margin": 9.2, "all methods": {"on_each_member's_sign": {"agree": 5, "disagree": 0}, "on_each_pair's_order": {"agree": 1, "disagree": 0, "too_close_to_tell": 9}}, "LAK against r²SCAN": {"on_each_member's_sign": {"agree": 5, "disagree": 0}, "on_each_pair's_order": {"agree": 1, "disagree": 0, "too_close_to_tell": 9}, "mean_difference": 0.38, "mean_absolute_difference_as_percent_of_the_mean_size": 1.8, "mean_absolute_difference_in_changes_between_members_as_percent_of_their_mean_size": null}, "HSE06 against r²SCAN": {"on_each_member's_sign": {"agree": 5, "disagree": 0}, "on_each_pair's_order": {"agree": 1, "disagree": 0, "too_close_to_tell": 9}, "mean_difference": 0.66, "mean_absolute_difference_as_percent_of_the_mean_size": 3.1, "mean_absolute_difference_in_changes_between_members_as_percent_of_their_mean_size": null}}}]}